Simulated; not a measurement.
{"formula": "V3Ru", "space_group": "Immm", "property": "Mössbauer parameters", "of": {"nucleus": "99Ru"}, "method": {"name": "r²SCAN", "program": "dft", "known_error": "In our tests its isomer shifts missed 11 measured ones by 0.06 mm/s on average, of a range of 1.9."}, "notes": ["The parameters are for atoms at rest. Velocities are for the γ ray of 89.4 keV. The coupling is eQVzz, for the excited level's tabulated quadrupole moment Q of +231 mb (Stone, IAEA, INDC(NDS)-0833, 2021).", "The isomer shift is against Ru metal, from the density at the nucleus by a straight line that is fitted to the measured shifts of 11 sites. Four of those are complex ions, which we calculated in salts of our own choice. We haven't compared this nucleus's calculated couplings with measured ones."], "structure": {"cell": {"a": 2.965, "b": 4.184, "c": 8.487}, "sites": [["V", "2a", 0, 0, 0], ["V", "4j", 0.5, 0, 0.2506], ["Ru", "2c", 0.5, 0.5, 0]], "relaxed_in": "r²SCAN", "starting_structure": "a guess, made by putting other elements into another crystal's structure, and relaxing or resizing it with learned potentials"}, "values": {"sites": {"Ru": {"isomer_shift_mm_per_s": 0.23, "quadrupole_coupling_mm_per_s": 0.39, "Vzz_1e21_V_per_m2": 5.02, "asymmetry": 0.22, "Vzz_axis": "along a"}}}, "ground_state": {"method": "r²SCAN", "program": "dft", "energy_above_hull_meV_per_atom": 0, "magnetic_order": "none"}, "notes_on_the_results": {"notes": ["By Löwdin's projections, Ru's d orbitals hold 7.34 electrons, and dxy + dx²−y² − (dxz + dyz)/2 − dz² is +0.03, with z along the axis of Vzz. These counts move charge from anions to cations, so they compare only between sites with like neighbours, and to about 0.03 electron. A positive imbalance makes Vzz more positive, but uneven p orbitals, which aren't counted, often outweigh it."]}, "run_times": {"this_property": ["r²SCAN single point with electric field gradients, 2 runs (4 atoms): 14 s (8,192 k-points) and 30 s (19,773 k-points) on 16 vCPUs (AMD EPYC).", "r²SCAN single point (4 atoms, 4,096 k-points): 35 s on 4 vCPUs (Intel Xeon).", "Together these used 14 vCPU-minutes."]}}